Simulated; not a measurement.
{"formula": "NaAlOS", "space_group": "Pmc2_1", "property": "orbital make-up of the electronic states", "method": {"name": "r²SCAN, with Löwdin's projections of the states", "program": "our DFT code", "known_error": "In our tests on 61 crystals, our DFT code and VASP agreed within 0.05 eV on a centre and 1 point on a share nine times in ten, but another choice of orbitals often changes a share by 10 to 60% of itself, and typically moves a centre by 0.1 eV, or by 0.3 for an early metal's d and 0.7 for a metal's p."}, "notes": ["Our DFT code projects the states on free atoms' orbitals, made orthogonal by Löwdin's method, and our own script averages over energy, so counts and shares are approximate.", "A shell's centre is the mean energy of the middle 80% of its filled states, over all its element's atoms, and its marks are the means around their 10% and 90% points. Its count includes its share of the bonds, so a formally empty shell has one too.", "Energies are from the valence-band top, and states are counted down to −12 eV. A shell may have gaps between its marks, so its centre is a mean and needn't be a level. Weight in a distant band can pull a mark far out, and the centre too.", "The shares of the highest filled and the lowest empty state are means over any states that are degenerate with them. Those within 0.3 eV can differ, since a flatter band nearby can outweigh that state.", "The remaining notes are on the crystal's structure and ground state.", "The gap in r²SCAN is typically 20 to 30% too narrow, by our tests."], "caution": "Some of these results are doubtful; see the notes after them.", "structure": {"cell": {"a": 3.635, "b": 7.071, "c": 5.508}, "sites": [["Na", "2a", 0, 0.2035, 0], ["Al", "2b", 0.5, 0.3845, 0.416], ["O", "2b", 0.5, 0.4138, 0.0988], ["S", "2a", 0, 0.2026, 0.5061]], "relaxed_in": "r²SCAN", "starting_structure": "a calculated one from the Open Quantum Materials Database"}, "values": {"filled_shells": {"Al 3p": {"electrons_per_atom": 1.1, "centre_eV": -4.85, "lower_mark_eV": -11.5, "upper_mark_eV": -1.5}, "O 2p": {"electrons_per_atom": 5.3, "centre_eV": -2.84, "lower_mark_eV": -5.1, "upper_mark_eV": -1.0}, "S 3p": {"electrons_per_atom": 5.0, "centre_eV": -1.37, "lower_mark_eV": -3.4, "upper_mark_eV": -0.4}}, "shares_within_0.3_eV_of_the_valence_band_top_percent": {"S 3p": 80, "O 2p": 16, "Al 3p": 1, "the rest": 2}, "shares_within_0.3_eV_of_the_conduction_band_bottom_percent": {"S 3p": 3, "Al 3p": 1, "O 2p": 1, "the rest": 95}, "shares_of_the_highest_filled_state_percent": {"S 3p": 78, "O 2p": 20, "Al 3p": 1, "the rest": 1}, "shares_of_the_lowest_empty_state_percent": {"S 3p": 1, "the rest": 99}}, "ground_state": {"method": "r²SCAN", "program": "our DFT code", "energy_above_hull_meV_per_atom": 60, "magnetic_order": "none"}, "notes_on_the_results": {"notes": ["What a shell has below the lowest energy that is counted, as in the 2s bands of N, O and F, is left out, so its count can be short. That limit may run through a band here, so the marks and centres of Al 3p may depend on it.", "The rest of the states lies in shells that aren't named, such as most elements' outer s, or in no orbital, as between the atoms. At the conduction-band bottom it is so large that the named shells are a poor description. Most metals' empty p shells aren't projected on, so their neighbours' counts and shares take in part of that weight."]}, "run_times": {"this_property": ["Our DFT code, r²SCAN single point with density of states (8 atoms, 140 k-points, 1,200-point k-mesh for the density of states): 8 s on 16 vCPUs (AMD EPYC)."]}}